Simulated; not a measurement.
{"formula": "Ba2MgAgZn2", "space_group": "Ibam", "property": "magnetic moments under pressure", "method": {"name": "r²SCAN, from cells of slightly less and more volume with the shape and atoms relaxed, at 0 K", "program": "dft", "known_error": "In our tests of r²SCAN on three strongly magnetic metals, the net moment's fall with pressure was within 12% of the measured one in two of them, but three times too small in YFe₂, and in 29 crystals whose d ln m/d ln V was 1 or more, another meta-GGA found no magnetic order in half, and typically differed by a factor of two in the rest."}, "caution": "The crystal's structure or ground state is in some doubt; see the notes after the results.", "values": {"log_moment_slope_with_log_volume": 0.82, "hydrostatic_bulk_modulus_GPa": 23.7}, "structure": {"cell": {"a": 6.652, "b": 15.175, "c": 7.13}, "sites": [["Ba", "8j", 0.2353, 0.3363, 0], ["Mg", "4a", 0, 0, 0.25], ["Ag", "4b", 0.5, 0, 0.25], ["Zn", "8j", 0.2489, 0.5872, 0]], "relaxed_in": "r²SCAN", "starting_structure": "a calculated one from the Alexandria database"}, "ground_state": {"method": "r²SCAN", "program": "dft", "energy_above_hull_meV_per_atom": 68, "magnetic_order": "ferromagnetic", "kind_of_order_is_decided_in_this_method": false}, "notes_on_the_results": {"notes": ["With 2% less and more volume (steps of 0.02 in ln V), and the shape and atoms relaxed, in the same magnetic order, the pressure changes by +0.49 and −0.46 GPa, which is a bulk modulus of 23.7 GPa. Each 1% of volume changes a by 0.20%, b by 0.48% and c by 0.32%.", "The integral of the spin density's size, which is 0.07 μB per atom, changes by −2.05% when squeezed and by +1.24% when stretched, so d ln m/d ln V is 0.82. The net moment changes by −0.005 and +0.002 μB per formula unit.", "The remaining notes are on the crystal's structure and ground state.", "The magnetic order is undecided, since a rougher run with opposed spins, which are slight within the atomic spheres, ended near or below parallel spins and wasn't followed up. DFT often gives a metal weak moments that the real one lacks, so this one's may not be real."]}, "run_times": {"this_property": ["r²SCAN relaxation in a fixed cell, 8 runs (12 atoms, 256 k-points, spin-polarised): from 42 s (1 step) to 2.1 min (4 steps) on 16 vCPUs (Intel Xeon), summing to 9.2 min."]}}